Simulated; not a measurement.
{"formula": "Sr2PtO3", "space_group": "Immm", "property": "Seebeck coefficient against doping and temperature", "of": {"carriers": "electrons"}, "method": {"name": "Boltzmann equation at a constant relaxation time, on r²SCAN's bands with spin–orbit coupling", "program": "The DFT code and BoltzTraP2 26.3.1", "known_error": "In our tests on 18 doped crystals with gaps under 1 eV in r²SCAN, it missed 76 measured coefficients by 24 μV/K in the median, and nine in ten by under 100."}, "notes": ["BoltzTraP2 interpolated the bands from 546 k-points that symmetry leaves distinct, and misses further points near the edges by about 1 meV.", "Each mass is that of one parabolic band with as many electrons and the same conductivity or Seebeck coefficient. Those are of the electrons alone, and count the undoped crystal's own among them.", "While one sign of carrier conducts, the coefficient depends on how the relaxation time changes with energy, and not on its length. The second set of values has scattering in proportion to the density of states, which in doped crystals missed measurements by more, nearly always falling short, and sometimes had the wrong sign.", "The highest power factor is sought among the dopings of 10¹⁷ to 10²¹ per cm³ that give the coefficient the carriers' own sign, and leave the Fermi level within 0.5 eV of the gap.", "Doping only moves the Fermi level in the static crystal's bands, which is crude at 10²¹ per cm³. Phonon drag and polarons are left out, and whether the crystal can be so doped or so heated isn't calculated."], "caution": "Some of these results are doubtful; see the notes after them.", "values": {"net_doping_per_cm3": [1e+18, 1e+19, 1e+20, 1e+21], "seebeck_coefficient_microvolt_per_K": {"300 K": [-625, -426, -228, -50], "600 K": [-471, -476, -284, -90], "900 K": [-262, -323, -308, -118]}, "seebeck_coefficient_with_scattering_by_density_of_states_microvolt_per_K": {"300 K": [-613, -416, -223, -52], "600 K": [-570, -479, -284, -91], "900 K": [-382, -399, -315, -123]}, "seebeck_coefficient_by_axis_microvolt_per_K": {"a": {"300 K": [-634, -436, -239, -62], "600 K": [-479, -488, -296, -92], "900 K": [-322, -362, -310, -102]}, "b": {"300 K": [-625, -426, -228, -50], "600 K": [-471, -476, -284, -90], "900 K": [-261, -322, -308, -118]}, "c": {"300 K": [-529, -330, -134, 0], "600 K": [-343, -384, -194, -24], "900 K": [-45, -142, -220, -54]}}, "conductivity_over_relaxation_time_1e18_per_ohm_m_s": {"300 K": [0.064, 0.64, 6.4, 61], "600 K": [0.12, 0.64, 6.2, 60], "900 K": [1.1, 1.4, 6.2, 59]}, "conductivity_over_relaxation_time_by_axis_1e18_per_ohm_m_s": {"a": {"300 K": [0.0031, 0.031, 0.31, 3.7], "600 K": [0.0067, 0.034, 0.33, 3.6], "900 K": [0.059, 0.075, 0.34, 3.3]}, "b": {"300 K": [0.19, 1.9, 19, 180], "600 K": [0.37, 1.9, 18, 180], "900 K": [3.4, 4.1, 18, 170]}, "c": {"300 K": [0.00024, 0.0024, 0.018, 0.037], "600 K": [0.00023, 0.0011, 0.0097, 0.035], "900 K": [0.0016, 0.0019, 0.0068, 0.033]}}, "undoped_seebeck_coefficient_microvolt_per_K": {"600 K": -346, "900 K": -252}, "undoped_seebeck_coefficient_with_scattering_by_density_of_states_microvolt_per_K": {"600 K": -532, "900 K": -378}, "undoped_seebeck_coefficient_by_axis_microvolt_per_K": {"a": {"600 K": -353, "900 K": -315}, "b": {"600 K": -346, "900 K": -252}, "c": {"600 K": -198, "900 K": -32}}, "undoped_conductivity_over_relaxation_time_1e18_per_ohm_m_s": {"600 K": 0.094, "900 K": 1.1}, "undoped_conductivity_over_relaxation_time_by_axis_1e18_per_ohm_m_s": {"a": {"600 K": 0.0051, "900 K": 0.058}, "b": {"600 K": 0.28, "900 K": 3.3}, "c": {"600 K": 0.00019, "900 K": 0.0016}}, "undoped_carriers_of_each_sign_per_cm3": {"600 K": 1.2e+18, "900 K": 1.4e+19}, "fermi_level_above_the_conduction_band_bottom_eV": {"300 K": [-0.13, -0.07, 0.0, 0.14], "600 K": [-0.27, -0.18, -0.06, 0.14], "900 K": [-0.28, -0.25, -0.12, 0.13]}, "conductivity_mass_in_electron_masses": {"300 K": [0.44, 0.44, 0.44, 0.46], "600 K": [0.45, 0.45, 0.45, 0.47], "900 K": [0.46, 0.46, 0.46, 0.48]}, "seebeck_mass_in_electron_masses": {"300 K": [2.8, 2.8, 2.6, 1.7], "600 K": [2.1, 2.1, 2.1, 1.6], "900 K": [1.8, 1.8, 1.8, 1.5]}, "highest_power_factor_over_relaxation_time_1e10_W_per_m_K2_s": {"300 K": 37, "600 K": 67, "900 K": 93}, "doping_at_that_power_factor_per_cm3": {"300 K": 2e+20, "600 K": 4e+20, "900 K": 5e+20}, "seebeck_coefficient_at_that_power_factor_microvolt_per_K": {"300 K": -170, "600 K": -172, "900 K": -176}, "gap_of_these_bands_eV": 0.65}, "structure": {"cell": {"a": 3.579, "b": 4.001, "c": 12.78}, "sites": [["Sr", "4i", 0, 0, 0.3532], ["Pt", "2a", 0, 0, 0], ["O", "2d", 0.5, 0, 0.5], ["O", "4i", 0, 0, 0.1611]], "relaxed_in": "r²SCAN", "starting_structure": "a calculated one, made by putting other elements into a structure from the Materials Project or the Crystallography Open Database and relaxing it with the learned potential PET-OMat"}, "ground_state": {"method": "r²SCAN", "program": "dft", "energy_above_hull_meV_per_atom": 22, "magnetic_order": "none"}, "notes_on_the_results": {"notes": ["The undoped crystal's own electrons and holes change the coefficient by 10 μV/K or more up to 10¹⁸ per cm³ at 600 K and up to 10¹⁹ at 900 K, and the second set's often at heavier doping and lower temperature too. Those values hang on the gap, and on giving electrons and holes the same relaxation time. r²SCAN usually makes a gap too narrow. HSE06 gives these bands a gap of 1.98 eV.", "The bands have a gap of 0.65 eV, against a gap of 0.72 eV without spin–orbit coupling.", "Within 0.3 eV of their bottom, the conduction bands have minima at Γ (one valley).", "The undoped values hang on the gap, and the coefficient above all on the assumption that electrons and holes have the same relaxation time. At 300 K the gap is too wide for the sums to give them.", "The values without an axis are for grains of all orientations side by side. It can conduct under 5% as well along a and along c as it does at best, so the coefficient there is of little use, and a few carriers of the other sign can set it.", "The remaining notes are on the crystal's structure and ground state.", "The crystal's relaxation began in space group Imm2 with 6 atoms in the primitive cell, and ended within 0.03 Å of the higher symmetry of space group Immm.", "In our tests on compounds of Rh, Ir, Pd, Pt or Au with oxygen or a halogen, so narrow a gap in r²SCAN was typically 45 to 65% narrower than HSE06's, which may itself be too wide."]}, "run_times": {"this_property": ["r²SCAN+SOC single point with band energies, 3 runs (6 atoms, 240 k-points): from 10 s (bands at 80 k-points) to 20 s (bands at 248 k-points) on 16 vCPUs (AMD EPYC), summing to 45 s.", "BoltzTraP2, band interpolation and Boltzmann transport (6 atoms, 4 bands, 546 irreducible k-points): 8 s on 4 vCPUs (AMD EPYC).", "BoltzTraP2, band interpolation and search for valleys (6 atoms, 4 bands, 546 irreducible k-points): 6 s on 4 vCPUs (AMD EPYC).", "Together these used 13 vCPU-minutes."]}}